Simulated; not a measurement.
{"formula": "VRhPdAu", "space_group": "P4mm", "property": "magnetocrystalline anisotropy and orbital moments", "method": {"name": "r²SCAN with spin–orbit coupling, in the projected form, by second variation, summed by tetrahedra", "program": "dft", "known_error": "On 20 ferromagnetic metals in our tests, given their measured structures and orders, it had the measured easy direction for 16 and the anisotropy constant within a factor of two for 10, but another order can reverse its sign. r²SCAN has no unique form for spins that can tilt. On 60 random magnets with small cells, in the DFT code but with smearing, older PAW data and coarser k-meshes, the spin–orbit part in its multicollinear form, which we trust less, differed from the projected form's by a median of 21%, and had the other sign for 6. In the projected form, second variation came within 10% of self-consistent runs for 56 of the 58 of those that had both."}, "notes": ["With so heavy an element, second variation can be a third off a self-consistent result.", "The anisotropy is for 0 K, and includes the dipolar energy. We haven't tested the orbital moments against measurements.", "The remaining notes are on the crystal's structure and ground state.", "r²SCAN can give a metal moments that are too large, or that the real one lacks, and can choose the wrong order."], "caution": "The crystal's structure or ground state is in some doubt; see the notes after the results.", "structure": {"cell": {"a": 2.794, "c": 7.676}, "sites": [["V", "1a", 0, 0, 0], ["Rh", "1b", 0.5, 0.5, 0.2061], ["Pd", "1b", 0.5, 0.5, 0.7611], ["Au", "1a", 0, 0, 0.4851]], "relaxed_in": "r²SCAN", "starting_structure": "a calculated one from the Alexandria database"}, "values": {"anisotropy_constant_MJ_per_m3": -0.23, "anisotropy_energy_meV_per_magnetic_atom": -0.084, "easy_plane_at_right_angles_to": "c", "direction_is_clear_of_the_k_point_error": true, "orbital_moments_μB": {"spins along c": {"V": 0.007, "Rh": 0.003, "Pd": -0.002}, "spins along a": {"V": 0.0, "Rh": 0.016, "Pd": -0.005}}}, "ground_state": {"method": "r²SCAN", "program": "dft", "energy_above_hull_meV_per_atom": 48, "magnetic_order": "antiferromagnetic", "kind_of_order_is_decided_in_this_method": false}, "notes_on_the_results": {"notes": ["In the calculated order, spins are parallel out to 6.25 Å, and opposed in all of the V–V pairs at 7.68 Å and in none at 7.90 Å. The real crystal's pattern can be another.", "Spin–orbit coupling is added to the collinear state by second variation. In r²SCAN the spin moments within atomic spheres are V ±1.10, Rh ±0.07, Pd ±0.04 μB.", "The spins lie in the plane at right angles to c. Along c they cost 0.084 meV per magnetic atom more, so K = −0.225 MJ/m³, to within about 0.039 from the k-points and how they are summed.", "In meV per magnetic atom, the energy along a less that along c is made of −0.055 from spin–orbit coupling in second variation with smearing, −0.003 from removing the smearing and −0.027 from the dipolar fields between the atoms (without a sample's shape). Half the change in each element's spin–orbit energy is V −0.023, Rh +0.014, Pd +0.046, Au −0.090. That splits what two elements cause together equally between them, and would add up to the first part if second order were exact.", "Orbital moments are means over a site's atoms, projected on orthogonalised (Löwdin) atomic orbitals, in second variation, and positive where parallel to the atom's spin.", "The dipolar part is summed over the spin density of the run without spin–orbit coupling. It leaves out each atom's field on itself, taking an atom to be all the points that lie nearest to it.", "In its projected form, r²SCAN sees the spin density only along the direction that is being tested, so a tilt of the spins away from that direction has no exchange field.", "The finest k-mesh has 13,689 points. The directions' energies are summed on it by tetrahedra, which have no smearing but converge more slowly with the k-mesh. The density, the spin and orbital moments and the elements' shares have a Gaussian smearing of 0.1 eV. The PAW data and the cutoff, of 495 eV, are the defaults of the DFT code.", "The remaining notes are on the crystal's structure and ground state.", "The magnetic order is undecided, since the lowest states are too close to rank with confidence."]}, "run_times": {"this_property": ["r²SCAN single point (8 atoms, 507 k-points, spin-polarised): 28 s on 4 vCPUs (Intel Xeon).", "NumPy and SciPy, dipolar sum over the spin density: 3 s on 4 vCPUs (Intel Xeon).", "r²SCAN single point with force-theorem magnetic anisotropy, continued from the converged state, 2 runs (8 atoms, 507 k-points, spin-polarised): 9.8 min (4,056-point k-mesh for the non-self-consistent bands) and 19 min (13,689-point k-mesh for the non-self-consistent bands) on 4 vCPUs (Intel Xeon).", "Together these used 1.9 vCPU-hours."]}}